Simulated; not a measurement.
{"formula": "TlRuTeO6", "space_group": "P312", "property": "electric field gradients and quadrupole couplings", "method": {"name": "r²SCAN", "program": "dft", "known_error": "In our tests on 74 crystals, none a known magnet or with a U, 83 quadrupole couplings lay typically 10% from the measured ones, but small ones can be far off, and in four salts with nearly degenerate d orbitals Fe's Mössbauer splittings were mostly 1.6 to 3 times too large."}, "notes": ["The gradients are for atoms at rest. Vzz is the tensor's principal value of largest size. A coupling is the size of eQVzz/h, for the isotope's tabulated quadrupole moment Q (Stone, IAEA, INDC(NDS)-0833, 2021).", "Spin–orbit coupling is left out, which can move the gradients at and beside Tl and Te. In our tests it moved some heavy elements' by next to nothing, and Bi's in Bi₂Se₃ by over half.", "We haven't compared a gradient at Tl with measurement, so the known error doesn't cover it.", "The gradients are those of the magnetic state, whose order, uneven filling of the orbitals or slight distortion can give a site a gradient or an asymmetry that the structure's symmetry forbids. Where it makes a site's atoms differ, the largest is given. An NQR line leaves out the hyperfine field of that order, which would split it.", "The remaining notes are on the crystal's structure and ground state.", "The magnetic orders were compared without spin–orbit coupling, which is strong on Ru, and can change which is lowest.", "r²SCAN can choose the wrong magnetic order, or give one to a crystal that really has none."], "caution": "Some of these results are doubtful; see the notes after them.", "values": {"sites": {"Tl": {"Vzz_1e21_V_per_m2": -10.4, "asymmetry": 0.0}, "Ru": {"Vzz_1e21_V_per_m2": 2.95, "asymmetry": 0.2, "isotope": "101Ru", "quadrupole_coupling_size_MHz": 32.8, "highest_NQR_line_MHz": 9.76}, "Te": {"Vzz_1e21_V_per_m2": 4.79, "asymmetry": 0.12}, "O": {"Vzz_1e21_V_per_m2": 8.56, "asymmetry": 0.94, "isotope": "17O", "quadrupole_coupling_size_MHz": 5.3, "highest_NQR_line_MHz": 1.41}}}, "structure": {"cell": {"a": 5.202, "c": 6.176}, "sites": [["Tl", "1a", 0, 0, 0], ["Ru", "1d", "1/3", "2/3", 0.5], ["Te", "1f", "2/3", "1/3", 0.5], ["O", "6l", -0.0015, 0.3789, 0.6748]], "relaxed_in": "r²SCAN", "starting_structure": "a calculated one from the Alexandria database"}, "ground_state": {"method": "r²SCAN", "program": "dft", "energy_above_hull_meV_per_atom": 24, "magnetic_order": "antiferromagnetic", "kind_of_order_is_decided_in_this_method": false}, "notes_on_the_results": {"notes": ["By Löwdin's projections, O's p orbital along the axis of Vzz holds 1.50 electrons, and the two across it 1.71 each on average. These counts move charge from anions to cations, so they compare only between sites with like neighbours, and to about 0.03 electron. In our tests such counts followed large changes of a gradient, but not always those of about 10%.", "Where the asymmetry is near 1, Vzz's sign and axis say little.", "The remaining notes are on the crystal's structure and ground state.", "The magnetic order is undecided, since the states that were compared may fill their orbitals differently.", "Without a U, the gap in r²SCAN of a compound with moments on an open d shell can be several times too narrow."]}, "run_times": {"this_property": ["r²SCAN single point with electric field gradients (18 atoms, 135 k-points, spin-polarised): 30 s on 16 vCPUs (Intel Xeon).", "r²SCAN single point (18 atoms, 135 k-points, spin-polarised): 19 s on 16 vCPUs (AMD EPYC).", "Together these used 13 vCPU-minutes."]}}